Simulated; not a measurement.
{"formula": "MgTa3Ru4", "space_group": "Pmmm", "property": "plasma frequency and Fermi velocity", "method": {"name": "r²SCAN", "program": "The DFT code and BoltzTraP2 26.3.1", "known_error": "In our tests on 28 metals, its plasma frequencies missed the measured ones by 13% in the median and were mostly too high, most of all in the magnets Fe and FeSn, at 1.7 and 2.6 times the measured."}, "notes": ["BoltzTraP2 interpolated the bands from 704 irreducible k-points. The sums over the Fermi surface are at 300 K, without spin–orbit coupling. The plasma frequency is Drude's, unscreened. All electrons are taken to have one mean free path λ, which isn't calculated. Correlations that make electrons heavier are left out.", "These are the figures of the magnetic order that is given, and can change much with that order."], "caution": "The crystal's structure or ground state is in some doubt; see the notes after the results.", "values": {"plasma_frequency_eV": 3.49, "rms_fermi_velocity_1e5_m_per_s": 4.41, "resistivity_times_mean_free_path_1e-16_ohm_m2": 19.5, "lowest_plasma_frequency_eV": 2.63, "highest_plasma_frequency_eV": 4.17, "resistivity_times_mean_free_path_along_best_axis_1e-16_ohm_m2": 14.0, "resistivity_times_mean_free_path_along_worst_axis_1e-16_ohm_m2": 34.9, "spin_polarisation_of_current_percent": 2}, "structure": {"cell": {"a": 3.146, "b": 4.445, "c": 8.823}, "sites": [["Mg", "1a", 0, 0, 0], ["Ta", "1c", 0, 0, 0.5], ["Ta", "2r", 0, 0.5, 0.241], ["Ru", "1f", 0.5, 0.5, 0], ["Ru", "1h", 0.5, 0.5, 0.5], ["Ru", "2s", 0.5, 0, 0.2567]], "relaxed_in": "r²SCAN", "starting_structure": "a calculated one from the Alexandria database"}, "ground_state": {"method": "r²SCAN", "program": "dft", "energy_above_hull_meV_per_atom": 36, "magnetic_order": "ferromagnetic", "kind_of_order_is_decided_in_this_method": false}, "notes_on_the_results": {"notes": ["The plasma frequency is 4.17 eV along a, 3.51 along b and 2.63 along c, with a root mean square of 3.49.", "The resistivity times λ is 14.0 × 10⁻¹⁶ Ω m² along a, 18.8 along b and 34.9 along c, with a harmonic mean of 19.5.", "The mean plasma frequency is 2.49 eV for the majority spin and 2.45 eV for the minority spin, which add in squares. In these sums the two spins have 0.21 and 0.16 states per eV and atom, with root-mean-square velocities of 4.22 and 4.63 × 10⁵ m/s. With one relaxation time, the current's spin polarisation is 2%, in favour of the majority spin.", "The remaining notes are on the crystal's structure and ground state.", "The crystal lies 36 meV per atom above another structure of this formula, one built by analogy with a form of MgRu₄Sn₃, in space group I4/mmm.", "The magnetic order is undecided, since the lowest states are too close to rank with confidence. DFT often gives a metal weak moments that the real one lacks, so this one's may not be real."]}, "run_times": {"this_property": ["r²SCAN single point with band energies, 6 runs (8 atoms, 704 k-points, spin-polarised): from 17 s (bands at 288 k-points) to 31 s (bands at 320 k-points) on 16 vCPUs (AMD EPYC), summing to 2.2 min.", "BoltzTraP2, band interpolation and Boltzmann transport, 3 runs (8 atoms): from 10 s (18 bands, 115 irreducible k-points) to 13 s (20 bands, 704 irreducible k-points) on 4 vCPUs (AMD EPYC), summing to 36 s.", "Together these used 38 vCPU-minutes."]}}